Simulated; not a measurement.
{"material": "Fm-3m ErSb(100) on Fm-3m TaC(100)", "family": "joints between two conductors", "design": {"substrate": "TaC", "film": "ErSb", "fit": 1}, "method": "One abrupt interface between two stoichiometric slabs in vacuum, at 0 K, with the film strained to the substrate. Indices are on the axes of each space group's standard setting. Each crystal was relaxed beforehand in r²SCAN+rVV10 in VASP. The learned potential PET-MAD ranked its faces and endings, and with D3 chose the arrangement, and but for magnetic metals and some other magnets set the film's thinning and inner displacements and each slab's far face, which DFT holds as they are. r²SCAN+rVV10 in our DFT code (PAW, 480 eV, dipole correction) relaxed up to 6 Å on each side of the interface, and the same atoms of each slab alone, for up to three pairs of endings. The values are those of the pair with the highest work of separation less the cost of its two cuts, which is the potential's less what the bare slabs gain in DFT.", "check_against_measurements": {"summary": "The works were compared with published values for 30 pairs. The 6 pairs of solid elements, whose values rest on estimated surface energies, were 0.27 J/m² off (root mean square), but the 24 of a metal on a carbide, nitride or boride, mostly measured as liquid drops and then raised by 28% (the median by which the solid metals' calculated surface energies exceed their liquids' measured surface tensions), were 1.3 J/m² too high on average, and their differences hardly beat predicting none (1.15 against 1.26 J/m²). The work functions of 41 faces, nearly all of elements, were 0.31 eV off, and 0.11 eV too low on average. Works between other compounds, and the distance, are unchecked. About a fifth of the library was added after this comparison: most of its magnets, ordered alloys and semimetals, every crystal of over 24 atoms, and those with Pr, Nd or a noble gas.", "properties": {"work of separation": {"bar": "missed, with an error in a change of 1.18 J/m², against a bar of 0.45 and 1.44 for predicting no change", "least_change_taken_as_resolved": "1.45 J/m²"}, "contact potential": {"bar": "missed, with an error in a change of 0.41 eV, against a bar of 0.30 and 0.82 for predicting no change", "least_change_taken_as_resolved": "0.45 eV"}}}, "known_limit": "Where our DFT code holds a lanthanide's 4f shell in the core, it uses pslibrary's PAW files with an added f projector. That projector was set by agreement with VASP, so a repeat in VASP isn't wholly independent.", "warnings": ["The 4f electrons of Er are held in the core, as for a trivalent atom, by pslibrary's PAW files with an added f projector that was set by agreement with VASP.", "Nothing tests how far the two crystals would react in time, or whether this interface could be grown. Other faces, endings or oxygen contents can give very different values."], "caution": "Some of these results are doubtful; see the notes after them.", "substrate": {"formula": "TaC", "space_group": "Fm-3m", "lattice_lengths_A": [4.455, 4.455, 4.455], "face": "(100)", "cells_in_the_ending": 1, "outer_planes_before_relaxing": "TaC, TaC at 2.2 Å", "on_the_relaxed_bare_face": "each element's outermost atom lies at a depth of 0.0 Å for C and 0.2 Å for Ta", "bare_work_function_eV": 3.61}, "film": {"formula": "ErSb", "space_group": "Fm-3m", "lattice_lengths_A": [6.12, 6.12, 6.12], "face": "(100)", "cells_in_the_ending": 1, "outer_planes_before_relaxing": "ErSb, ErSb at 3.1 Å", "on_the_relaxed_bare_face": "each element's outermost atom lies at a depth of 0.0 Å for Sb and 0.2 Å for Er", "note": "The lattice lengths are the unstrained crystal's, and the bare levels the strained film's.", "bare_work_function_eV": 4.13}, "fit": "1 cell of ErSb(100) on 2 of TaC(100), with [01-1] along [001], in 19.8 Å² and 32 atoms; the film is strained by +3.0% and +3.0% in the plane and −0.6% along its normal", "values": {"work_of_separation_J_per_m2": 1.27, "shortest_distance_across_A": 2.59, "contact_potential_eV": 0.52}, "standard_errors": {}, "definitions": {"work_of_separation_J_per_m2": "The energy to part the interface into two relaxed slabs, with the film still strained.", "shortest_distance_across_A": "The shortest distance between an atom of the substrate and one of the film.", "contact_potential_eV": "The film's work function less the substrate's, on the bare faces that join."}, "search": ["the learned potential PET-MAD, with D3's dispersion, relaxed 32 placings, and has a work of separation of 1.11 J/m² for this one", "TaC ends, before relaxing and in one cell of its face, in TaC, TaC at 2.2 Å", "ErSb ends, before relaxing and in one cell of its face, in ErSb, ErSb at 3.1 Å", "the potential has no spin, and was given Y in place of Er"], "other_endings": [], "bonding": "shortest distance across 2.59 Å (Er–C, the film's atom first); contacts within 1.17 times their covalent radii and 0.7 Å of both atoms' shortest: Er–C 5.0 per nm² at 2.59 Å, Sb–Ta 5.0 per nm² at 3.34 Å", "structure": {"cell_A": [[3.15, 3.15, 0.0], [-3.15, 3.15, 0.0], [0.0, 0.0, 38.4]], "symbols": "Ta C Ta C Ta C Ta C Ta C Ta C Ta C Ta C Ta C Ta C Ta C Ta C Er Sb Er Sb Er Sb Er Sb", "substrate_atoms": 24, "positions_from_the_learned_potential_A": [[-1.57, 4.73, 7.77], [0.0, 3.15, 7.54], [-3.15, 3.15, 9.9], [-1.57, 4.73, 9.82], [1.58, 1.58, 12.08], [-0.0, 3.15, 12.08], [0.0, 0.0, 14.31], [1.57, 1.58, 14.26], [1.56, 1.59, 16.46], [0.02, 6.28, 16.53], [-3.12, 3.13, 18.61], [1.56, 1.59, 18.7], [-1.57, 1.58, 7.77], [-3.15, 3.15, 7.54], [0.0, 3.15, 9.9], [-1.57, 1.58, 9.82], [1.58, 4.73, 12.08], [3.15, 3.15, 12.08], [-0.0, 3.15, 14.32], [1.57, 4.72, 14.3], [-1.55, 1.55, 16.52], [-0.01, 3.16, 16.56], [-0.02, 3.17, 18.67], [1.6, 4.7, 18.92], [-1.07, 4.2, 30.63], [2.08, 4.2, 30.86], [2.08, 4.2, 27.72], [-1.07, 4.2, 27.65], [-1.04, 4.18, 24.61], [2.09, 4.2, 24.61], [1.86, 4.44, 21.49], [-1.19, 4.34, 21.53]], "relaxed_positions_A": [[-1.57, 4.73, 7.77], [0.0, 3.15, 7.54], [-3.15, 3.15, 9.9], [-1.57, 4.73, 9.82], [1.58, 1.58, 12.08], [0.0, 3.15, 12.08], [0.0, -0.0, 14.34], [1.57, 1.58, 14.28], [1.57, 1.58, 16.51], [0.0, 6.3, 16.57], [-3.14, 3.14, 18.67], [1.57, 1.58, 18.71], [-1.57, 1.58, 7.77], [-3.15, 3.15, 7.54], [0.0, 3.15, 9.9], [-1.57, 1.58, 9.82], [1.58, 4.73, 12.08], [3.15, 3.15, 12.08], [-0.0, 3.15, 14.34], [1.58, 4.73, 14.3], [-1.57, 1.57, 16.54], [0.0, 3.15, 16.56], [-0.02, 3.17, 18.69], [1.59, 4.71, 18.92], [-1.2, 4.32, 30.54], [1.96, 4.33, 30.77], [1.96, 4.32, 27.64], [-1.19, 4.33, 27.56], [-1.2, 4.33, 24.58], [1.94, 4.34, 24.57], [1.78, 4.51, 21.49], [-1.29, 4.42, 21.51]], "largest_force_eV_per_A": 0.045}, "notes_on_the_results": {"warnings": ["ErSb has few states at its Fermi level, which its faces, strain or doping can therefore move, and it's calculated without spin–orbit coupling."]}, "run_times": ["structure search with the learned potential PET-MAD and D3 (32 atoms): 70 s on 16 vCPUs (AMD EPYC).", "r²SCAN+rVV10 relaxation of a slab in our DFT code, 3 runs (8 to 32 atoms): 24 to 157 s each on 16 vCPUs (Intel Xeon).", "r²SCAN+rVV10 single point of a slab in our DFT code, 3 runs (8 to 32 atoms): 39 to 340 s each on 16 vCPUs (AMD EPYC, Intel Xeon)."]}